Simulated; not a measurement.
{"formula": "MgAg2Zn", "space_group": "Fm-3m", "property": "Seebeck coefficient against doping and temperature", "of": {"carriers": "holes"}, "method": {"name": "Boltzmann equation at a constant relaxation time, on r²SCAN's bands with spin–orbit coupling", "program": "The DFT code and BoltzTraP2 26.3.1", "known_error": "In our tests on six undoped semimetals at 300 K, it had the wrong sign in four, and missed the measured coefficients by 9 to 177 μV/K. In later tests with the DFT code on ScAs and WSi₂, whose bands overlap by over 1 eV, it had the right signs, and missed their small coefficients by up to 7 μV/K. Our only test on a doped crystal whose bands overlap by over 0.1 eV in r²SCAN was Cu₃SbSe₄, which is really a semiconductor, and there it missed measured coefficients by up to 340 μV/K."}, "notes": ["Each mass is that of one parabolic band with as many holes and the same conductivity or Seebeck coefficient. Those are of the holes alone, and count the undoped crystal's own among them. The Seebeck mass is null where no such band was found.", "While one sign of carrier conducts, the coefficient depends on how the relaxation time changes with energy, and not on its length. The second set of values has scattering in proportion to the density of states, which in doped crystals missed measurements by more, nearly always falling short, and sometimes had the wrong sign. Among undoped semimetals it had the measured sign in CoSi, NbP, NbAs, TaAs and ScAs, but on r²SCAN's bands not in Fe₂VAl.", "Doping only moves the Fermi level in the static crystal's bands, which is crude at 10²¹ per cm³. Phonon drag and polarons are left out, and whether the crystal can be so doped or so heated isn't calculated."], "caution": "Some of these results are doubtful; see the notes after them.", "structure": {"cell": {"a": 6.421}, "sites": [["Mg", "4a", 0, 0, 0], ["Ag", "8c", 0.25, 0.25, 0.25], ["Zn", "4b", 0.5, 0.5, 0.5]], "relaxed_in": "r²SCAN", "starting_structure": "a measured one from the Crystallography Open Database"}, "values": {"seebeck_coefficient_microvolt_per_K": null}, "ground_state": {"method": "r²SCAN", "program": "dft", "energy_above_hull_meV_per_atom": 4, "magnetic_order": "none"}, "notes_on_the_results": {"notes": ["The interpolation misses further points by about 17 meV, which is more than our check allows. So the figures are only a guide, and aren't counted as this crystal's values.", "The undoped crystal's own electrons and holes change the coefficient by 10 μV/K or more up to 10²¹ per cm³ at 300 K, up to 10²¹ at 600 K and up to 10²¹ at 900 K, and the second set's often at heavier doping and lower temperature too. Those values hang on the overlap, and on giving electrons and holes the same relaxation time. r²SCAN can close a real gap.", "The bands have an overlap of 5.91 eV, against an overlap of 5.79 eV without spin–orbit coupling. A narrow gap or an overlap can change much with the method, and these results with it.", "Within 0.3 eV of their top, the valence bands have maxima at Γ (one valley).", "BoltzTraP2 interpolated the bands from 649 k-points that symmetry leaves distinct, and misses further points in and around the overlap by about 17 meV.", "If the real crystal has a gap, even HSE06 may leave it too narrow or closed, since the structure was relaxed without one, which can move the bonds that set it.", "The undoped values hang on the overlap, and the coefficient above all on the assumption that electrons and holes have the same relaxation time. At 300, 600 and 900 K the two sets disagree even in its sign, so the bands alone don't settle it.", "The highest power factor is sought among the dopings of 10¹⁷ to 10²¹ per cm³ that give the coefficient the carriers' own sign, and leave the Fermi level within 0.5 eV of the overlap. At 300, 600 and 900 K it is still rising at one of those limits. At 300, 600 and 900 K its coefficient is under 100 μV/K in size, so the carriers' own conduction of heat would leave a poor thermoelectric."]}, "run_times": {"this_property": ["r²SCAN+SOC single point with band energies (4 atoms, 9×9×9 k-mesh, bands at 29 k-points): 11 s on 4 vCPUs (AMD EPYC).", "r²SCAN+SOC single point with band energies, 3 runs (4 atoms, 9×9×9 k-mesh): from 10 s (bands at 254 k-points) to 12 s (bands at 250 k-points) on 16 vCPUs (AMD EPYC), summing to 33 s.", "BoltzTraP2, band interpolation and Boltzmann transport (4 atoms, 7 bands, 649 irreducible k-points): 46 s on 4 vCPUs (AMD EPYC).", "BoltzTraP2, band interpolation and search for valleys (4 atoms, 7 bands, 649 irreducible k-points): 35 s on 4 vCPUs (AMD EPYC).", "Together these used 15 vCPU-minutes."]}}